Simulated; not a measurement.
{"formula": "CsErS2", "space_group": "P6_3/mmc", "property": "barrier to an ion's migration", "of": {"ion": "Cs", "charge": 1, "mechanism": "interstitial", "path": "the easiest"}, "method": {"name": "r²SCAN+rVV10 in a supercell, on paths from nudged elastic bands in the learned potential PET-OMat", "program": "Our DFT code, with UPET 0.3.1 and ASE 3.30 for the paths", "known_error": "For insulators' own interstitials we have compared only four barriers with measurements, and plain r²SCAN was 0.2 to 0.4 eV too low for F in three fluorites, and 0.06 for Ag in AgBr."}, "notes": ["The barrier is the least energy, above the lowest form of one isolated interstitial, at which the hops that were found join into an endless path. The energy to make the interstitial, its binding to other defects, and zero-point motion are left out.", "The supercell has 72 atoms and repeats every 12.0 Å, with the crystal's lattice held. The interstitial is made by adding Cs⁺, against a uniform background charge, so no polaron goes with it.", "Within one search, any second potential only recalculates the energies, with no atom moved, and its figures aren't given here.", "The search follows a limited number of forms and hops, and can miss a lower path.", "Fixed settings of the search for hops, unless a run says otherwise: BFGS relaxes the defect's forms to 0.015 eV/Å or for 150 steps, whichever comes first. Each hop is first relaxed halfway along, in up to 5 of the roomiest ways past the atoms in between. Only hops that may bear on a barrier, and a few more, get a band, by one of those ways. Another way gets one only if its middle lies below that band's top, so a lower way can be missed. A band starts with 5 to 9 images between its ends, and has springs of 1 eV/Å² and the improved tangent. FIRE moves it to 0.3 eV/Å or for 25 steps, and then, with its top image climbing and looser limits for the others, to 0.04 eV/Å or for 80 steps. A band that passes a resting place is split there. A top image that hasn't settled is then moved on its own, by BFGS. A hop is given up if its ends relax to other places, if over 0.12 eV/Å is left on its top image, or if an atom jumps over 2.2 Å between images. In a larger cell BFGS relaxes each form and saddle to 0.01 eV/Å or for 110 steps, with a saddle kept from moving along its unstable mode, or along its band if none is found. It counts as lost there if its fastest atom's distance to one of its 4 nearest neighbours changes by over 0.3 Å. Any band still running 120 minutes into the search is stopped, and so is any relaxation at 180 minutes.", "Fixed settings of the denser bands in PET-OMat: up to 12 hops that still have no saddle, and may decide the easiest path or the barrier that was asked for, get such bands from two starts, and keep the lower. Those have 7 to 35 images between their ends, whatever number the run has set, and springs of 5 eV/Å². FIRE moves them whole for up to 250 steps, and only then do their top images climb, by BFGS. They are given up 220 minutes into the search, and in this potential the search's other two limits on time are 180 minutes longer than usual.", "Fixed settings of DFT's correction of a hop: it takes up to 10 quasi-Newton steps, which start from the potential's force constants and move no atom over 0.2 Å. They end once the next is predicted to change the energy by under 0.02 eV, or 0.06 after the last that is allowed, and that change is added. A saddle whose first forces reach 0.15 eV/Å (rms) is also tested by a step off it, if any step is left.", "The remaining notes are on the crystal's structure and ground state.", "Er is calculated as trivalent, with its 4f electrons held in the core, so their moment and levels are left out. Its PAW file is pslibrary's, regenerated with an added f projector that was set by agreement with VASP.", "The gap in r²SCAN+rVV10 is usually too narrow, but the 4f levels that are left out, above all Pr's and Tb's, can really lie inside a wide gap, and make the real one narrower still."], "caution": "Some of these results are doubtful; see the notes after them.", "values": {"barrier_eV": 0.17, "path_crosses_the_crystal": "in the ab plane", "hops_calculated_in_DFT": [{"between": "two like interstitial sites", "atoms_move_by_Å": [2.32, 2.31], "saddle_above_the_lowest_form_eV": 0.17}], "neighbours_of_the_ion_that_moves_farthest": {"at_the_limiting_saddle": "6 S at 3.28 to 3.72 Å, 2 Er at 4.05 Å and 3 Cs at 3.08 to 3.24 Å", "nearest_other_atom_there": "Cs at 4.20 Å", "nearest_S_there_had_they_not_moved": "3.25 to 3.82 Å"}, "by_the_learned_potential_alone": {"barrier_without_size_correction_eV": null, "energies_along_the_limiting_hop_without_size_correction_eV": [0.0, 0.04, 0.06, 0.05, 0.0, 0.18, 0.13, 0.04, 0.0], "limiting_hop_bows_by_Å": 0.0}}, "structure": {"cell": {"a": 4.014, "c": 15.987}, "sites": [["Cs", "2c", "1/3", "2/3", 0.25], ["Er", "2a", 0, 0, 0], ["S", "4f", "1/3", "2/3", 0.5909]], "relaxed_in": "r²SCAN+rVV10", "starting_structure": "a calculated one from the Open Quantum Materials Database"}, "ground_state": {"method": "r²SCAN+rVV10", "program": "our DFT code", "energy_above_hull_meV_per_atom": 0, "magnetic_order_without_4f_moments": "none"}, "notes_on_the_results": {"notes": ["The potential's own figures, the hops' lengths and the neighbours at the saddle come from structures that the learned potential PET-OMat relaxed and DFT didn't. The potential was trained on PBE, and has no notion of charge.", "As the potential relaxes it in this supercell, without DFT, the interstitial is at (0.00, 0.00, 0.25), with 6 S at 3.40 Å, 2 Er at 4.00 Å and 3 Cs at 3.13 Å.", "For the interstitial and the saddle, DFT's energy is that of a structure which the potential relaxed and DFT didn't, since DFT's forces on it were already small.", "The barrier isn't corrected for the strain between the defect and its periodic copies, which is often worth 0.1 eV. The potential's correction, from a cell of 216 atoms (20.0 Å), wasn't applied, since its energies shift there against each other by up to 0.23 eV, which is more than strain would explain, so the cell's size may matter more than usual.", "In the potential, and before any correction for the cell's size, the limiting hop has a resting place on the way, 0.18 eV below the saddle.", "On the potential's interstitial and saddle, r²SCAN+rVV10 found forces of 0.02 eV/Å (rms), for which the change from relaxing, under 0.02 eV, was only estimated.", "No barrier is given for all three directions, since the search in the learned potential found no path in all three directions among the hops of up to 6.3 Å that it screened. Longer hops, and paths by way of any but the lowest few resting places, weren't tried.", "The potential's own barrier has no value, since the top of a hop that may decide the barrier changes from 0.18 to 0.00 eV between supercells of 72 and 216 atoms. Taken as they stand, its energies give 0.18 eV in this supercell."]}, "run_times": {"this_property": ["The learned potential PET-OMat, relaxations and nudged elastic bands for an interstitial's hops, then single points of the smaller cell in MACE-MPA-0 (73 atoms, at least 1 path, minima and saddles relaxed again with 217 atoms): 1.7 min on 16 vCPUs (AMD EPYC).", "The learned potential PET-OMat, finite-difference Hessian to precondition DFT's steps, 2 runs (73 atoms): 51 to 54 s each on 4 vCPUs (AMD EPYC).", "Our DFT code, r²SCAN+rVV10 single point, 2 runs (73 atoms, 1 k-point, charged cell): 11 to 15 s each on 16 vCPUs (AMD EPYC).", "Together these used 41 vCPU-minutes."]}}